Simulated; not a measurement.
{"formula": "Ti2Pd3Au6", "space_group": "C2/m", "property": "Mössbauer parameters", "of": {"nucleus": "197Au"}, "method": {"name": "r²SCAN", "program": "dft", "known_error": "Those of linear gold(I) were 11 to 38% too small, and those of square-planar gold(III) up to 1.9 mm/s off, most of all where the measured one is near zero."}, "notes": ["Spin–orbit coupling is left out, which can move the gradients at and beside Au. In our tests it moved some heavy elements' by next to nothing, and Bi's in Bi₂Se₃ by over half."], "structure": {"cell": {"a": 9.106, "b": 3.9, "c": 10.408, "beta": 105}, "sites": [["Ti", "4i", 0.187, 0, 0.2784], ["Pd", "2a", 0, 0, 0], ["Pd", "4i", 0.0961, 0, 0.6414], ["Au", "4i", 0.2761, 0, 0.904], ["Au", "4i", 0.3623, 0, 0.5463], ["Au", "4i", 0.4585, 0, 0.1842]], "relaxed_in": "r²SCAN", "starting_structure": "a guess, made by putting other elements into another crystal's structure, and relaxing or resizing it with learned potentials"}, "values": {"sites": {"Au1": {"isomer_shift_mm_per_s": null, "quadrupole_splitting_mm_per_s": -1.46, "Vzz_1e21_V_per_m2": -13.5, "asymmetry": 0.36, "Vzz_axis": "at 41° to its shortest bond (to Au)"}, "Au2": {"isomer_shift_mm_per_s": null, "quadrupole_splitting_mm_per_s": -0.72, "Vzz_1e21_V_per_m2": -6.81, "asymmetry": 0.14, "Vzz_axis": "along a"}, "Au3": {"isomer_shift_mm_per_s": null, "quadrupole_splitting_mm_per_s": -0.72, "Vzz_1e21_V_per_m2": -6.62, "asymmetry": 0.36, "Vzz_axis": "at 44° to its shortest bond (to Pd)"}}}, "ground_state": {"method": "r²SCAN", "program": "dft", "energy_above_hull_meV_per_atom": 0, "magnetic_order": "none"}, "notes_on_the_results": {"notes": ["The parameters are for atoms at rest. Velocities are for the γ ray of 77.3 keV. The splitting has the sign of eQVzz, for the ground level's tabulated quadrupole moment Q of +547 mb (Stone, IAEA, INDC(NDS)-0833, 2021). A site's number counts its element's sites in the structure's order.", "At Au1 the isomer shift comes out as +1.85 mm/s.", "At Au2 the isomer shift comes out as +2.36 mm/s.", "At Au3 the isomer shift comes out as +2.09 mm/s.", "By Löwdin's projections in the DFT code, Au1's d orbitals hold 9.69 electrons, and dxy + dx²−y² − (dxz + dyz)/2 − dz² is −0.03, with z along the axis of Vzz; Au2's d orbitals hold 9.64 electrons, and dxy + dx²−y² − (dxz + dyz)/2 − dz² is −0.04, with z along the axis of Vzz; Au3's d orbitals hold 9.64 electrons, and dxy + dx²−y² − (dxz + dyz)/2 − dz² is −0.02, with z along the axis of Vzz. These counts move charge from anions to cations, so they compare only between sites with like neighbours, and to about 0.03 electron. A positive imbalance makes Vzz more positive, but uneven p orbitals, which aren't counted, often outweigh it.", "The isomer shift is against a source in Pt, from the density at the nucleus by a straight line that is fitted to the measured shifts of 12 sites. It misses those by nearly a fifth of their range, so the shift isn't given as a value."]}, "run_times": {"this_property": ["r²SCAN single point with electric field gradients (11 atoms, 1,080 k-points): 56 s on 16 vCPUs (Intel Xeon).", "r²SCAN single point with electric field gradients on a coarser k-mesh as a check (11 atoms, 540 k-points): 44 s on 4 vCPUs (Intel Xeon).", "r²SCAN single point (11 atoms, 540 k-points): 25 s on 16 vCPUs (AMD EPYC).", "Together these used 25 vCPU-minutes."]}}